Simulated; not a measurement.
{"film": "amorphous In–Ga oxide (In:Ga = 1:2)", "defect": "an oxygen vacancy", "series": "Oxygen vacancies in amorphous In–Ga oxide (In:Ga = 1:2), from site to site", "method": "Plane-wave PAW DFT in our DFT code, at the one k-point (¼, ¼, ¼) and at the film's own fixed lattice. r²SCAN found the structures, with the middle of a smooth cutoff at 330 eV in the searches and then at 540 eV. HSE06, DD-PBE0 and HISS are single points at those structures, at 510 eV. DD-PBE0 has 1/ε∞ = 0.284 of exact exchange, by the film's calculated ε∞, and HISS is a double range-separated hybrid. An even number of electrons was relaxed without spin, and then tested for a lower magnetic state in r²SCAN, but in the hybrids only at saddles with a narrow gap. \"HSE06, relaxed\" is no single point, but has each structure converged again in HSE06. At each charge DFT relaxed starting structures about the site, and for a full shell that stayed there a learned potential proposed more. The lowest form at the site was taken, which needn't be the lowest in the cell. Where hops were searched, it then settled, step by step, into any lower minimum that it reaches with its electrons kept, either over less than 0.2 eV or, if that minimum is no hop away, by a way no higher than its lowest hop. Values are for the settled form unless they say otherwise. A vacancy lies at that O site of the perfect film which is left over when all O are matched to those by the least movement, so it can move while trapped electrons stay on some of the same metals. An ionised one often settles at another site, and its main level then includes that move. Annealing, which wasn't done, would let an ionised one find lower sites and the glass close up further about it, and so raise its levels. A formation energy has the Fermi level at the conduction edge, counts O from ½O₂ and H from ½H₂ at rest, and has Kumagai and Oba's correction for a charge's images. A level (q/q′) is the Fermi level at which those charges tie. Levels are counted from the same method's conduction edge in the perfect cell, with its atoms at rest, so a negative one is in the gap and a positive one in the band. That edge is at Γ, from a 2×2×2 mesh. Electrons that spread over more than a quarter of the atoms are the band's, and give no value. Atoms' shares and charges, lengths and harmonic wavenumbers are r²SCAN's. A free energy adds the ideal gas and three modes for each atom that comes or goes, and no other change in the film's vibrations or edges. To see whether the glass itself had relaxed, each full shell's form was undone, with any missing O put back in the best of up to 25 holes. A form one hop away wasn't, and may include such a gain. It's the end of one of the lowest few hops, and others may end lower. In, Ga and Zn count as bonded to O within 2.65, 2.35 and 2.5 Å, and to H within 2.45, 2.2 and 2.25. A bond to O is broken or made if it passes that by 0.15 Å on both sides. Coordinates are in Å from the O, the vacant site, the H or the middle of two H.", "film's_making": "The film is modelled by 8 cubic, periodic and stoichiometric cells of 180 atoms, with no surface and no hydrogen of their own. A learned potential cooled each from a melt, at 10 K/ps from 1,900 to 700 K, at no pressure. r²SCAN relaxed the cells to zero pressure, though a cube keeps a shear stress of about 1 GPa, and aged them: it put a vacancy (neutral, and +2) or a proton at each O, or a hydride beside each metal atom, relaxed, undid that and relaxed again, and kept any form that was over 0.04 eV lower with no O–O or metal–metal bond. A wider search can still find lower ones. A sputtered or ALD film isn't made so, and its structure may differ.", "known_errors": "At 34 sites r²SCAN's search was repeated with twice the effort and another seed. Of their 60 forms, 49 kept their energy within 0.05 eV. Seven came out lower, by up to 0.4 eV (about 30% of r²SCAN's gap), and four higher, by up to 0.75. Forms in five compositions were relaxed again in cells eight times as large, in r²SCAN at the lower cutoff and with no new search. Some bare vacancies then gave their electrons to the band, and fell by 0.4 to 1.5 eV (30% of r²SCAN's gap or more), so the small cell can hold forms that a film wouldn't. They were all three neutral ones whose filled level lay within 0.3 eV of the conduction edge, three of 13 from there to 0.7, and seven of nine at +1 within 0.6, but none of 13 deeper forms. With electrons kept at the defect, 39 levels moved by 0.05 eV (root mean square; 4% of that gap), and 81 formation energies by 0.06, but 20 others, in which more than five atoms move over 0.5 Å, by 0.18 (15%). At the same structures, 16 r²SCAN levels differed in VASP by 0.04 eV, and 40 formation energies by 0.07 (root mean squares; 3 and 5% of the gap). From each method's conduction edge, 29 levels lay on average 0.57 eV higher in r²SCAN than in the RPA with G₀W₀'s edge, and 0.40 higher in HSE06 (19 and 14% of G₀W₀'s gap). DD-PBE0's and HISS's differed from the RPA's by 2 and 5% of it (root mean squares), though their gaps are 17% wider. Where the ionised vacancy barely stays at its site, how far it settles depends on the search. ", "lab_check": "We found no measured thermodynamic level or formation energy of this defect in an amorphous film, so those and their trends with composition are unchecked. In crystalline ZnO, each method makes the vacancy deep, with no stable +1 charge, as is observed. Its filled level's depth there was 32% (1.0 eV) less than its absorption peak's energy in HSE06, which misses our bar of 0.8 eV, and 9 to 11% less in DD-PBE0 and HISS. With no bar set, 53 neutral vacancies' filled levels in amorphous InGaZnO₄ were compared with the mean optical depths of states in two sorts of transistor, which were put down to vacancies only by comparison with DFT. On average HSE06's were 17 and 31% too shallow, DD-PBE0's 36 and 13% too deep, and HISS's within 15%. HSE06's gap of amorphous InGaZnO₄ is 21% under measured ones, and DD-PBE0's and HISS's are 8 to 9% over.", "cell": {"atoms": "In24 Ga48 O108", "side_Å": 12.97, "film's_density_g/cm³": 5.82}, "site": "cell 3, site 121 (InGa2), an O that was chosen at random, apart from its cell's others", "that_O_in_the_perfect_film": {"its_metals_(and_how_many_O_each_has)": "Ga at 1.82 Å (4 O), Ga at 1.87 Å (5 O), In at 2.08 Å (5 O)", "Bader_charge_e": -1.31, "electron's_potential_energy_over_the_mean_at_O_eV": 0.11, "atoms_within_3.5_Å_xyz": "O 0.00 0.00 0.00; Ga -0.39 0.54 1.69; Ga -1.02 0.88 -1.30; In 1.95 -0.55 -0.48; O -1.79 1.95 0.19; O 0.66 0.89 -2.42; O 1.46 -2.02 0.92; O -1.66 -0.68 -2.07; O -2.10 -0.19 1.99; O 0.31 2.25 1.87; O 2.72 1.17 0.48; O 0.64 -0.21 3.09; Ga 0.28 -3.21 0.14; Ga -2.85 -1.47 0.57; O -1.45 -2.80 0.91; O 2.18 -1.40 -2.35"}, "cell's_gap_eV": {"r²SCAN": 1.88, "HSE06": 2.96, "DD-PBE0": 3.99, "HISS": 3.95, "HSE06, relaxed": 3.03}, "calculated_static_permittivity_in_the_correction": 12.8, "charges": [{"charge": "+2", "starting_structures": "28, of which 5 went to another place or bonding", "has_settled_at_another_O_site": {"its_metals_(and_how_many_O_each_has)": "Ga at 1.91 Å (5 O), Ga at 2.00 Å (5 O), In at 2.08 Å (5 O), In at 2.39 Å (7 O)", "Bader_charge_e": -1.31, "electron's_potential_energy_over_the_mean_at_O_eV": 0.25}, "from_the_chosen_site_Å": 4.39, "film's_change": {"furthest_move": "O by 2.59 Å", "move_over_0.5_Å": "3 O, 1 Ga and 1 In", "bonds_broken": "4 In–O and 3 Ga–O", "bonds_made": "3 In–O and 4 Ga–O"}, "atoms_within_3.5_Å_xyz": "O 1.53 -0.73 -0.87; In 0.82 -1.57 0.90; Ga -1.59 0.91 1.31; O -1.02 -0.80 1.85; Ga 1.29 0.91 -1.82; O -0.03 1.74 1.67; In -1.55 -1.20 -1.47; O -2.45 0.45 -0.32; O -0.23 0.05 -2.58; O -0.59 -2.72 -0.26; O 0.38 2.48 -1.30; O 3.06 1.25 -0.73; O 2.65 0.40 2.07; In 0.26 3.43 0.51", "formation_energy_eV": {"r²SCAN": 2.66, "HSE06": 2.83, "DD-PBE0": 3.74, "HISS": 3.83, "HSE06, relaxed": 2.89}, "of_which_the_images'_correction_in_r²SCAN_eV": 0.38, "a_lower_form_one_hop_away": {"hop": "the vacancy moves", "barrier_in_r²SCAN_eV": 0.25, "formation_energy_eV": {"r²SCAN": 2.63, "HSE06": 2.74, "DD-PBE0": 3.65, "HISS": 3.75, "HSE06, relaxed": 2.79}}, "formation_energy_at_the_chosen_site,_before_it_settles_eV": {"r²SCAN": 3.44, "HSE06": 3.76, "DD-PBE0": 4.72, "HISS": 4.99, "HSE06, relaxed": 3.83}}, {"charge": "+1", "starting_structures": "5, of which 3 gave electrons to the conduction band", "trapped_electrons": {"of_the_highest_filled_level": "Ga with 3 O has 25% (and gains 0.44 e), In with 5 O has 9% (and gains 0.15 e)", "closest_of_those_metals": "Ga–In at 3.22 Å, against 3.38 in the perfect film"}, "film's_change": {"furthest_move": "O by 1.04 Å", "move_over_0.5_Å": "1 O", "bonds_broken": "1 Ga–O", "bonds_made": "1 Ga–O"}, "trapped_electrons'_Kohn–Sham_level_eV": {"r²SCAN": -0.68, "HSE06": -1.19, "DD-PBE0": -2.09, "HISS": -1.73, "HSE06, relaxed": -1.29}, "formation_energy_eV": {"r²SCAN": 4.21, "HSE06": 4.32, "DD-PBE0": 4.85, "HISS": 5.23, "HSE06, relaxed": 4.35}, "of_which_the_images'_correction_in_r²SCAN_eV": 0.13}, {"charge": "0", "starting_structures": "28, of which 5 gave electrons to the conduction band", "trapped_electrons": {"of_the_highest_filled_level": "Ga with 3 O has 21% (and gains 0.65 e), In with 5 O has 15% (and gains 0.46 e)", "closest_of_those_metals": "Ga–In at 2.71 Å, against 3.38 in the perfect film"}, "film's_change": {"furthest_move": "O by 0.94 Å", "move_over_0.5_Å": "1 O", "bonds_broken": "1 Ga–O", "bonds_made": "1 Ga–O"}, "atoms_within_3.5_Å_xyz": "Ga -0.22 0.49 1.50; In 1.58 -0.41 -0.32; Ga -1.07 0.79 -1.31; O -1.35 -1.02 -1.25; O 0.60 0.90 -2.30; O -1.73 1.88 0.07; O 1.33 -2.06 0.96; O -2.01 -0.22 1.81; O 0.32 2.28 1.79; Ga -2.61 -1.44 0.30; O 2.73 1.21 0.48; O 0.63 -0.18 3.10; O 2.16 -1.37 -2.13; Ga 0.26 -3.34 0.15; O -1.48 -2.98 0.88", "trapped_electrons'_Kohn–Sham_level_eV": {"r²SCAN": -0.87, "HSE06": -1.48, "DD-PBE0": -2.39, "HISS": -2.04, "HSE06, relaxed": -1.58}, "formation_energy_eV": {"r²SCAN": 3.81, "HSE06": 3.61, "DD-PBE0": 3.69, "HISS": 4.08, "HSE06, relaxed": 3.61}}], "level_(+2/0)_from_the_conduction_edge_eV": {"r²SCAN": 0.58, "HSE06": 0.39, "DD-PBE0": -0.02, "HISS": 0.13, "HSE06, relaxed": 0.36}, "that_level_with_the_lower_forms_one_hop_away_eV": {"r²SCAN": 0.59, "HSE06": 0.43, "DD-PBE0": 0.02, "HISS": 0.17, "HSE06, relaxed": 0.41}, "stable_charge_at_the_conduction_edge,_before_any_hop": {"r²SCAN": "+2", "HSE06": "+2", "DD-PBE0": "0", "HISS": "+2", "HSE06, relaxed": "+2"}, "those_methods_agree_on_it": false, "levels_with_every_charge_at_the_chosen_site_eV": {"(+2/0)": {"r²SCAN": 0.19, "HSE06": -0.08, "DD-PBE0": -0.51, "HISS": -0.46, "HSE06, relaxed": -0.11}, "(+2/+1)": {"r²SCAN": 0.77, "HSE06": 0.55, "DD-PBE0": 0.13, "HISS": 0.24, "HSE06, relaxed": 0.52}, "(+1/0)": {"r²SCAN": -0.39, "HSE06": -0.71, "DD-PBE0": -1.16, "HISS": -1.15, "HSE06, relaxed": -0.74}}, "correlation_energy_U_there,_the_second_electron's_level_less_the_first's_eV": {"r²SCAN": -1.16, "HSE06": -1.26, "DD-PBE0": -1.29, "HISS": -1.39, "HSE06, relaxed": -1.26}, "notes": ["In DD-PBE0, the other charge is the stable one after that hop."], "note_on_the_runs": "A run of rough relaxations has up to four, with the time of all and the steps of the longest.", "run_times": ["rough r²SCAN relaxations of a search, in our DFT code, 24 runs (179 to 180 atoms): 47 to 496 s each on 8 vCPUs (AMD EPYC, Intel Xeon).", "relaxations with a learned potential, and not DFT, 2 runs (179 atoms): 8 s each on one shared H100.", "rough r²SCAN relaxations of a search, in our DFT code, 19 runs (179 to 180 atoms): 134 to 1,082 s each on 4 vCPUs (AMD EPYC, Intel Xeon).", "r²SCAN relaxation and single point, in our DFT code, 5 runs (179 to 180 atoms): 154 to 897 s each on 8 vCPUs (AMD EPYC, Intel Xeon).", "single points in HSE06, DD-PBE0, HISS, with the search for lower states, in our DFT code, 4 runs (179 atoms): 42 to 148 s each on one H100.", "HSE06 relaxation and single point, in our DFT code, 4 runs (179 atoms): 22 to 61 s each on one H100.", "the molecule O₂ in each method, in our DFT code (2 atoms): 44 s on one H200.", "r²SCAN force constants by finite differences, in our DFT code (180 atoms): 466 s on 8 vCPUs (Intel Xeon).", "single points in HSE06, DD-PBE0, HISS, with the search for lower states, in our DFT code (180 atoms): 37 s on one H200.", "HSE06 relaxation and single point, in our DFT code (180 atoms): 19 s on one H200.", "single points in r²SCAN, HSE06, DD-PBE0, HISS, with the search for lower states, in our DFT code (180 atoms): 122 s on one H200.", "single points in HSE06, with the search for lower states, in our DFT code (180 atoms): 35 s on one H200."]}